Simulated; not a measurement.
{"formula": "Ti4Mn3Rh", "space_group": "Pmmm", "property": "plasma frequency and Fermi velocity", "method": {"name": "r²SCAN", "program": "The DFT code and BoltzTraP2 26.3.1", "known_error": "In our tests on 28 metals, its plasma frequencies missed the measured ones by 13% in the median and were mostly too high, most of all in the magnets Fe and FeSn, at 1.7 and 2.6 times the measured."}, "notes": ["BoltzTraP2 interpolated the bands from 322 irreducible k-points. The sums over the Fermi surface are at 300 K, without spin–orbit coupling. The plasma frequency is Drude's, unscreened. All electrons are taken to have one mean free path λ, which isn't calculated. Correlations that make electrons heavier are left out.", "These are the figures of the magnetic order that is given, and can change much with that order.", "The remaining notes are on the crystal's structure and ground state.", "r²SCAN can give a metal moments that are too large, or that the real one lacks, and can choose the wrong order."], "structure": {"cell": {"a": 3.014, "b": 4.302, "c": 8.456}, "sites": [["Ti", "1a", 0, 0, 0], ["Ti", "1c", 0, 0, 0.5], ["Ti", "2r", 0, 0.5, 0.2405], ["Mn", "1f", 0.5, 0.5, 0], ["Mn", "2s", 0.5, 0, 0.2487], ["Rh", "1h", 0.5, 0.5, 0.5]], "relaxed_in": "r²SCAN", "starting_structure": "a calculated one from the Alexandria database"}, "values": {"plasma_frequency_eV": 4.25, "rms_fermi_velocity_1e5_m_per_s": 3.98, "resistivity_times_mean_free_path_1e-16_ohm_m2": 12.4, "lowest_plasma_frequency_eV": 3.85, "highest_plasma_frequency_eV": 4.64, "resistivity_times_mean_free_path_along_best_axis_1e-16_ohm_m2": 9.85, "resistivity_times_mean_free_path_along_worst_axis_1e-16_ohm_m2": 16.0, "spin_polarisation_of_current_percent": -23}, "ground_state": {"method": "r²SCAN", "program": "dft", "energy_above_hull_meV_per_atom": 17, "magnetic_order": "ferrimagnetic"}, "notes_on_the_results": {"notes": ["The plasma frequency is 4.64 eV along a, 4.21 along b and 3.85 along c, with a root mean square of 4.25.", "The resistivity times λ is 9.85 × 10⁻¹⁶ Ω m² along a, 12.9 along b and 16.0 along c, with a harmonic mean of 12.4.", "The mean plasma frequency is 2.63 eV for the majority spin and 3.33 eV for the minority spin, which add in squares. In these sums the two spins have 0.08 and 0.52 states per eV and atom, with root-mean-square velocities of 6.80 and 3.35 × 10⁵ m/s. With one relaxation time, the current's spin polarisation is 23%, in favour of the minority spin.", "The remaining notes are on the crystal's structure and ground state.", "Another structure of this formula, one built by analogy with a form of Ti₄Mn₃Fe, in space group P4/mmm, lies 17 meV per atom below the crystal."]}, "run_times": {"this_property": ["r²SCAN single point with band energies, 3 runs (8 atoms, 768 k-points, spin-polarised): from 19 s (bands at 130 k-points) to 26 s (bands at 320 k-points) on 16 vCPUs (AMD EPYC), summing to 70 s.", "BoltzTraP2, band interpolation and Boltzmann transport, 2 runs (8 atoms, 20 bands): 14 s (130 irreducible k-points) and 15 s (322 irreducible k-points) on 4 vCPUs (AMD EPYC).", "Together these used 21 vCPU-minutes."]}}